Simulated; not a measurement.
{"material": "amorphous Mg₆₀Ni₂₁Al₁₉", "family": "amorphous metals", "design": {"base": "Mg", "second": "Al", "second_percent": 19, "third": "Ni", "third_percent": 21, "fourth": null, "fourth_percent": 0}, "nominal_atomic_percent": {"Al": 19.0, "Mg": 60.0, "Ni": 21.0}, "method": "One cell of this glass, which learned potentials quenched from the melt and DFT then relaxed. One cell's values scatter about the glass's. So fast a quench leaves more disorder than a real glass has, and the composition may really crystallise or unmix. VASP then calculated the cells in r²SCAN at one k-point, without spin. A cell counts as relaxed if no force is over 0.15 eV/Å. For the moduli, our DFT code relaxed the atoms of this cell further, to a tolerance of 0.01 eV/Å, in r²SCAN at one k-point, at VASP's volume and with spin treated as in VASP. No atom moved by more than 0.03 Å. Our DFT code then relaxed the atoms again under each of six strains, at ±1%. A cell gives no moduli if an atom then moves by over 0.15 Å. One k-point is coarse for a metal, so a finer mesh could move the moduli either way. The moduli are Voigt's averages, an upper bound. Neighbours are counted within the mean of their solid-angle shells, and their means are over the atoms. The mean bond length averages each kind of bond's median. The formation energy is from the elements' crystals and molecules, whose runs had their own cutoff and k-meshes, with no correction.", "check_against_measurements": {"summary": "Against measurements on amorphous metals, this method's mean error, and its root-mean-square error in a change, were: density 3% high and 9% (31 cases); Young's modulus 9% low and 17% (58 cases, and 2 with no value). Over amorphous materials of all sorts, they were 1% high and 2% for 50 bond lengths, and 1% high and 13% for 53 coordination numbers. No formation energy or thermal conductivity was compared. Magnetisations were compared almost only for alloys rich in Fe, Co and Ni. The spins start parallel, so a dilute alloy can keep a moment here and really be no ferromagnet, as Co₄₅Y₅₅ did, with 0.12 T. Moduli for which DFT relaxed the atoms under strain, as here, weren't compared with measurements. In those that were, a learned potential proposed how the atoms shift, which relaxes them less fully, and so gives stiffer values. So this record's method is probably further below measured moduli, on average, than that comparison shows.", "properties": {"density": {"bar": "missed, with an error in a change of 9%, against a bar of 5.5% and 80% for predicting no change", "least_change_taken_as_resolved": "10%"}, "Young's modulus": {"bar": "unchecked", "least_change_taken_as_resolved": "22%"}}}, "known_limit": "The mean bond length averages each kind of bond's median length, by their numbers. So it isn't a true mean, and can't show a tail of long bonds.", "atoms_in_the_cell": {"Al": 18, "Mg": 59, "Ni": 21}, "density_g_per_cm3": 2.925, "youngs_modulus_gpa": 66.706, "mean_coordination": 12.082, "mean_bond_length_angstrom": 2.919, "formation_energy_ev_per_atom": -0.111, "bulk_modulus_gpa": 55.115, "shear_modulus_gpa": 25.69, "failures": [], "structure_from_the_learned_potential": {"cubic_cell_side_angstrom": 12.19, "positions_angstrom": {"Al": [[11.608, 6.338, 7.798], [8.122, 10.189, 3.441], [5.812, 11.536, 3.811], [8.785, 1.217, 7.974], [11.246, 4.496, 9.715], [11.806, 10.605, 6.624], [7.744, 11.232, 5.894], [10.108, 0.694, 5.76], [10.217, 1.304, 1.093], [12.1, 8.386, 11.051], [2.794, 5.968, 8.88], [6.626, 1.495, 5.337], [8.765, 10.901, 9.643], [3.376, 10.353, 5.041], [10.147, 1.291, 10.511], [11.385, 0.309, 3.337], [5.106, 1.715, 2.727], [8.756, 9.715, 0.794]], "Mg": [[6.223, 9.231, 1.582], [6.284, 4.32, 4.336], [2.296, 0.223, 2.503], [0.842, 1.321, 5.342], [2.446, 7.255, 11.476], [7.201, 4.207, 10.373], [4.782, 11.703, 0.263], [3.25, 1.112, 10.17], [2.441, 5.398, 1.858], [3.193, 2.599, 0.78], [0.247, 1.846, 8.795], [2.479, 7.5, 4.484], [11.641, 5.897, 3.087], [7.261, 3.647, 7.362], [0.763, 10.252, 3.993], [1.422, 8.716, 8.736], [5.624, 6.515, 9.07], [12.139, 5.551, 12.164], [1.721, 3.865, 10.58], [9.389, 5.376, 5.282], [4.587, 5.235, 11.802], [6.762, 6.57, 6.282], [2.188, 10.44, 11.349], [5.82, 8.867, 4.718], [3.86, 0.904, 5.249], [7.936, 2.589, 2.714], [7.99, 7.158, 3.202], [10.573, 3.415, 7.136], [7.198, 0.884, 10.398], [7.51, 0.059, 1.241], [3.893, 5.443, 6.343], [9.939, 4.202, 1.407], [4.994, 8.643, 11.228], [4.598, 3.709, 9.034], [7.902, 7.678, 10.832], [3.289, 3.531, 3.998], [0.849, 8.063, 1.676], [8.842, 5.882, 8.548], [10.704, 2.995, 4.086], [9.908, 7.15, 0.614], [0.8, 4.82, 5.57], [11.609, 11.11, 9.727], [10.246, 8.715, 8.52], [0.451, 2.933, 1.903], [7.262, 5.193, 0.974], [4.979, 6.577, 2.67], [11.893, 7.843, 5.483], [4.997, 10.878, 9.356], [0.678, 1.065, 11.777], [5.29, 1.125, 7.823], [2.381, 11.518, 7.571], [10.513, 8.883, 3.002], [3.99, 8.491, 7.195], [2.598, 2.781, 7.212], [6.026, 2.558, 0.228], [9.04, 8.609, 5.771], [3.398, 9.457, 2.145], [6.999, 9.15, 8.005], [11.623, 10.63, 0.678]], "Ni": [[9.934, 9.302, 11.028], [10.139, 10.765, 4.735], [8.618, 2.583, 12.007], [4.984, 3.074, 6.203], [9.589, 10.991, 7.364], [9.449, 11.684, 11.796], [9.264, 3.135, 9.459], [1.672, 6.865, 6.978], [0.894, 4.479, 8.132], [4.993, 4.049, 2.01], [8.68, 2.616, 5.463], [1.63, 9.328, 6.283], [8.361, 0.383, 3.988], [7.09, 10.317, 11.325], [10.498, 6.841, 10.202], [11.176, 3.071, 11.672], [7.144, 11.666, 8.131], [9.747, 11.369, 2.202], [9.418, 4.975, 11.263], [0.709, 6.409, 9.807], [5.322, 11.043, 6.304]]}}, "structure_relaxed_by_dft": {"cubic_cell_side_angstrom": 12.141, "positions_angstrom": {"Al": [[11.483, 6.239, 7.69], [8.113, 10.166, 3.467], [5.8, 11.495, 3.781], [8.711, 1.166, 7.945], [11.151, 4.403, 9.697], [11.844, 10.649, 6.621], [7.722, 11.267, 5.926], [10.123, 0.672, 5.765], [10.211, 1.324, 1.132], [12.08, 8.31, 11.0], [2.665, 5.856, 8.685], [6.574, 1.543, 5.227], [8.791, 10.848, 9.637], [3.375, 10.322, 4.981], [10.155, 1.335, 10.46], [11.411, 0.288, 3.308], [5.024, 1.678, 2.712], [8.769, 9.713, 0.785]], "Mg": [[6.267, 9.173, 1.613], [6.27, 4.384, 4.299], [2.284, 0.23, 2.472], [0.872, 1.322, 5.363], [2.467, 7.171, 11.301], [7.132, 4.221, 10.367], [4.763, 11.649, 0.295], [3.327, 1.146, 10.148], [2.428, 5.395, 1.849], [3.149, 2.604, 0.775], [0.26, 1.755, 8.648], [2.397, 7.477, 4.408], [11.587, 5.923, 3.08], [7.285, 3.59, 7.328], [0.787, 10.193, 3.947], [1.445, 8.686, 8.704], [5.423, 6.593, 9.155], [12.113, 5.523, 12.106], [1.7, 3.822, 10.496], [9.339, 5.346, 5.293], [4.529, 5.159, 11.781], [6.688, 6.483, 6.357], [2.194, 10.376, 11.324], [5.808, 8.791, 4.68], [3.859, 0.906, 5.242], [7.845, 2.582, 2.684], [7.994, 7.094, 3.21], [10.49, 3.383, 7.12], [7.185, 0.865, 10.371], [7.492, 0.055, 1.251], [3.859, 5.471, 6.2], [9.854, 4.236, 1.448], [4.958, 8.625, 11.329], [4.647, 3.77, 8.899], [7.834, 7.639, 10.831], [3.255, 3.518, 3.977], [0.883, 8.031, 1.589], [8.759, 5.846, 8.532], [10.672, 2.96, 4.062], [9.874, 7.127, 0.621], [0.764, 4.805, 5.512], [11.62, 11.06, 9.738], [10.252, 8.654, 8.468], [0.46, 2.952, 1.911], [7.183, 5.215, 0.978], [4.95, 6.59, 2.6], [11.75, 7.916, 5.489], [4.965, 10.784, 9.366], [0.672, 1.087, 11.709], [5.343, 1.102, 7.757], [2.45, 11.482, 7.539], [10.492, 8.872, 2.956], [3.975, 8.462, 7.148], [2.622, 2.813, 7.183], [5.962, 2.507, 0.213], [8.926, 8.574, 5.746], [3.417, 9.389, 2.116], [6.978, 9.055, 8.063], [11.619, 10.611, 0.673]], "Ni": [[9.923, 9.235, 10.981], [10.164, 10.692, 4.728], [8.572, 2.536, 11.998], [5.006, 3.114, 6.165], [9.593, 10.932, 7.346], [9.446, 11.684, 11.774], [9.123, 3.098, 9.401], [1.564, 6.894, 6.872], [0.776, 4.376, 8.047], [5.009, 4.013, 2.026], [8.65, 2.582, 5.408], [1.643, 9.29, 6.252], [8.385, 0.399, 3.996], [7.079, 10.285, 11.283], [10.41, 6.8, 10.182], [11.101, 3.104, 11.724], [7.124, 11.552, 8.186], [9.715, 11.354, 2.209], [9.349, 4.969, 11.223], [0.635, 6.372, 9.691], [5.311, 10.927, 6.298]]}}, "run_times": ["tight r²SCAN relaxation in our DFT code, 6 runs (98 to 102 atoms): 20 to 59 s each on 16 vCPUs (AMD EPYC, Intel Xeon).", "r²SCAN relaxations in our DFT code at a strain of each sign, 22 runs (98 to 102 atoms): 46 to 94 s each on 16 vCPUs (AMD EPYC, Intel Xeon)."]}